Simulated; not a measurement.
{"formula": "Sr3AlP3", "space_group": "Cmce", "property": "Bader charges", "method": {"name": "r²SCAN+rVV10, with Bader's analysis of the density", "program": "our DFT code", "known_error": "In our tests on over 100 crystals, our DFT code's and VASP's mean charges of an element differed by 0.01 e in the median, and by about 0.3 e at most, in perchlorates, where our DFT code's match a calculation with all the electrons."}, "notes": ["Sites are numbered by element in the order of the structure's list, and are given only where an element's atoms differ by 0.05 e or more.", "A Bader charge is not an oxidation state: in a salt it's usually smaller, and in an alloy it also counts how the atoms share the space.", "Our own script averages the atoms' charges, and gives any maximum of the density on a bond between two like atoms of a non-metal or metalloid to those atoms.", "The remaining notes are on the crystal's structure and ground state.", "The gap in r²SCAN+rVV10 is typically 20 to 30% too narrow, by our tests."], "caution": "The crystal's structure or ground state is in some doubt; see the notes after the results.", "values": {"mean_charges_e": {"Sr": 1.43, "Al": 2.08, "P": -2.13}, "charges_of_unlike_sites_e": {"P1": -2.17, "P2": -2.11}, "mean_basin_volumes_Å3": {"Sr": 20.3, "Al": 6.2, "P": 39.5}}, "structure": {"cell": {"a": 18.642, "b": 6.435, "c": 12.372}, "sites": [["Sr", "8f", 0, 0.1688, 0.1529], ["Sr", "16g", 0.1772, 0.1848, 0.8684], ["Al", "8d", 0.4159, 0, 0], ["P", "8f", 0, 0.2075, 0.4003], ["P", "16g", 0.1576, 0.2004, 0.6189]], "relaxed_in": "r²SCAN+rVV10", "starting_structure": "a calculated one from the Alexandria database"}, "ground_state": {"method": "r²SCAN+rVV10", "program": "our DFT code", "energy_above_hull_meV_per_atom": 0, "magnetic_order": "none"}, "notes_on_the_results": {"notes": ["The remaining notes are on the crystal's structure and ground state.", "Learned potentials relaxed some other structures of this formula and put them higher, and DFT didn't calculate them, so one may still be lower."]}, "run_times": {"this_property": ["Our DFT code, r²SCAN+rVV10 single point with Bader charges (28 atoms, 48 k-points): 27 s on 16 vCPUs (AMD EPYC)."]}}